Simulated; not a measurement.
{"formula": "RhIrSe6", "space_group": "P-1", "property": "relaxed structure and formation energy", "method": {"name": "r²SCAN", "program": "dft", "known_error": "On compounds other than oxides and halides in our tests, it missed measured formation enthalpies by 0.06 eV per atom and volumes by 1.6% on average. Its competing phases and elements may have used any of our builds. Put on one zero, their energies agreed within 0.13 meV per atom in nine of ten, but about one magnetic run in fifty ended in another state."}, "notes": ["A learned potential took the relaxation's first steps, and DFT finished it. No distortion of lower symmetry was looked for, except any that an order of spins or orbitals brings, so the crystal may be unstable against one.", "The values with spin–orbit coupling rest on a further run, with no atom moved. All the others leave it out.", "The hull is built from a list of measured and predicted phases of these elements, in the same method. Most of those were relaxed by a learned potential and then loosely by DFT, which in a few left the potential's cell as it was.", "In our tests the cohesive energies of 22 transition metals missed by 0.4 eV per atom on average, and a compound carries its elements' errors in proportion.", "A label such as Se1 counts that element's sites, in the structure's order.", "The formation energy is relative to fcc Rh, fcc Ir and trigonal Se.", "Our list of phases has no other structure of this formula, so none was compared."], "caution": "Some of these results are doubtful; see the notes after them.", "structure": {"cell": {"a": 5.959, "b": 6.031, "c": 6.073, "alpha": 118.5, "beta": 114.47, "gamma": 93.54}, "sites": [["Rh", "1a", 0, 0, 0], ["Ir", "1e", 0.5, 0.5, 0], ["Se", "2i", 0.1849, 0.6953, 0.1337], ["Se", "2i", 0.2975, 0.4221, 0.5028], ["Se", "2i", 0.3089, 0.0374, 0.8403]], "relaxed_in": "r²SCAN", "before_relaxation": {"source": "a calculated one from the Alexandria database", "space_group": "P-1", "cell": {"a": 6.008, "b": 6.067, "c": 6.099, "alpha": 118.64, "beta": 114.6, "gamma": 93.27}, "sites": [["Rh", "1a", 0, 0, 0], ["Ir", "1e", 0.5, 0.5, 0], ["Se", "2i", 0.1869, 0.6966, 0.1376], ["Se", "2i", 0.2955, 0.4255, 0.5032], ["Se", "2i", 0.3081, 0.0367, 0.8385]]}}, "values": {"formation_energy_eV_per_atom": -0.305, "energy_above_hull_meV_per_atom": 67, "cohesive_energy_eV_per_atom": 3.77, "band_gap_eV": 0.0, "states_at_fermi_level_per_eV_per_atom": 0.015, "unenhanced_sommerfeld_coefficient_mJ_per_K2_per_mol_of_atoms": 0.03, "density_g_per_cm3": 7.73, "volume_Å3_per_atom": 20.64, "magnetic_order": "none", "formation_energy_with_spin_orbit_eV_per_atom": -0.302, "band_gap_with_spin_orbit_eV": 0.0, "states_at_fermi_level_with_spin_orbit_per_eV_per_atom": 0.014, "dimensions_of_bonding": 3, "is_polar": false, "nearest_neighbours_Å": {"Se–Se": 2.41, "Rh–Se": 2.45, "Ir–Se": 2.48}, "neighbours": {"Rh": "6 Se (2 at 2.45, 2 at 2.49 and 2 at 2.55 Å) [RhSe₆ octahedron, angles 85 to 95°]", "Ir": "6 Se (2 at 2.48, 2 at 2.49 and 2 at 2.52 Å) [IrSe₆ octahedron, angles 81 to 99°]", "Se1": "1 Se at 2.41 Å, 1 Rh at 2.49 Å and 1 Ir at 2.49 Å", "Se2": "1 Ir at 2.52 Å, 1 Rh at 2.55 Å and 1 Se at 2.55 Å", "Se3": "1 Rh at 2.45 Å, 1 Ir at 2.48 Å and 1 Se at 2.54 Å"}, "lowest_mixture_of_other_formulas": [{"formula": "Ir3Se8", "space_group": "R-3", "share_of_atoms": 0.458, "formation_energy_eV_per_atom": -0.354, "structure_is_from": "the Materials Project"}, {"formula": "Rh3Se8", "space_group": "R-3", "share_of_atoms": 0.458, "formation_energy_eV_per_atom": -0.457, "structure_is_from": "the Materials Project"}, {"formula": "Se", "share_of_atoms": 0.083}], "energy_above_that_mixture_meV_per_atom": 67}, "notes_on_the_results": {"notes": ["The states at the Fermi level are averaged over about 0.1 eV. The mesh of k-points doesn't resolve so few, so they and the Sommerfeld coefficient are only rough.", "Through its 6 Se, Rh shares corners with 6 Ir. Through its 6 Se, Ir shares corners with 6 Rh.", "No lower state came from starting with parallel spins.", "Any gap is under 0.05 eV, as the valence and conduction bands touch or nearly do. They are at most 0.01 eV apart.", "With spin–orbit coupling any gap is at most 0.02 eV.", "Its bands, in r²SCAN, touch or overlap only slightly, and that functional can close a real gap."]}, "run_times": {"relaxation_and_ground_state": ["The learned potential PET-MAD, first guess at the structure, which DFT may not use (8 atoms): 9 s on 4 vCPUs (AMD EPYC).", "r²SCAN single point, 2 runs (8 atoms): 15 s (210 k-points, light settings) and 16 s (4×4×4 k-mesh, spin-polarised) on 4 vCPUs (AMD EPYC).", "r²SCAN single point, 4 runs (8 atoms): from 10 s (288 k-points) to 20 s (576 k-points) on 16 vCPUs (AMD EPYC), summing to 50 s.", "r²SCAN relaxation (8 atoms, 120 k-points, 7 steps): 11 s on 16 vCPUs (AMD EPYC).", "r²SCAN single point with band energies, 2 runs (8 atoms, 294 k-points): 14 s (bands at 37 k-points) and 17 s (bands at 724 k-points) on 16 vCPUs (AMD EPYC).", "r²SCAN single point with density of states (8 atoms, 5×5×5 k-mesh, 10×10×10 k-mesh for the density of states): 18 s on 16 vCPUs (AMD EPYC).", "r²SCAN+SOC single point with density of states (8 atoms, 5×5×5 k-mesh, 10×10×10 k-mesh for the density of states): 2.9 min on 16 vCPUs (AMD EPYC).", "r²SCAN+SOC single point with band energies (8 atoms, 5×5×5 k-mesh, bands at 15 k-points): 18 s on 16 vCPUs (AMD EPYC).", "Together these used 84 vCPU-minutes."]}}